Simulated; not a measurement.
{"formula": "PdAg2S", "space_group": "Cmcm", "property": "plasma frequency and Fermi velocity", "method": {"name": "r²SCAN", "program": "The DFT code and BoltzTraP2 26.3.1", "known_error": "In our tests on 28 metals, its plasma frequencies missed the measured ones by 13% in the median and were mostly too high, most of all in the magnets Fe and FeSn, at 1.7 and 2.6 times the measured."}, "notes": ["BoltzTraP2 interpolated the bands from 256 irreducible k-points. The sums over the Fermi surface are at 300 K, without spin–orbit coupling. The plasma frequency is Drude's, unscreened. All electrons are taken to have one mean free path λ, which isn't calculated. Correlations that make electrons heavier are left out.", "The remaining notes are on the crystal's structure and ground state.", "r²SCAN puts Cu's and Ag's filled d levels too high, so such a compound's gap is typically 0.6 to 1.1 eV too narrow, and can close."], "structure": {"cell": {"a": 8.034, "b": 5.817, "c": 5.949}, "sites": [["Pd", "4a", 0, 0, 0], ["Ag", "8g", 0.1917, 0.3285, 0.25], ["S", "4c", 0, 0.6951, 0.25]], "relaxed_in": "r²SCAN", "starting_structure": "a calculated one from the Open Quantum Materials Database"}, "values": {"plasma_frequency_eV": 2.15, "rms_fermi_velocity_1e5_m_per_s": 5.45, "resistivity_times_mean_free_path_1e-16_ohm_m2": 59.9, "lowest_plasma_frequency_eV": 1.17, "highest_plasma_frequency_eV": 3.12, "resistivity_times_mean_free_path_along_best_axis_1e-16_ohm_m2": 29.9, "resistivity_times_mean_free_path_along_worst_axis_1e-16_ohm_m2": 169}, "ground_state": {"method": "r²SCAN", "program": "dft", "energy_above_hull_meV_per_atom": 38, "magnetic_order": "none"}, "notes_on_the_results": {"notes": ["The plasma frequency is 3.12 eV along c, 1.66 along b and 1.17 along a, with a root mean square of 2.15.", "The resistivity times λ is 29.9 × 10⁻¹⁶ Ω m² along c, 92.9 along b and 169 along a, with a harmonic mean of 59.9."]}, "run_times": {"this_property": ["r²SCAN single point with band energies (8 atoms, 360 k-points, bands at 103 k-points): 11 s on 4 vCPUs (AMD EPYC).", "r²SCAN single point with band energies, 2 runs (8 atoms, 360 k-points): 10 s (bands at 256 k-points) and 13 s (bands at 320 k-points) on 16 vCPUs (AMD EPYC).", "BoltzTraP2, band interpolation and Boltzmann transport, 2 runs (8 atoms, 3 bands): 3 s (256 irreducible k-points) and 4 s (103 irreducible k-points) on 4 vCPUs (AMD EPYC).", "Together these used 7.3 vCPU-minutes."]}}